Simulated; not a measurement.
{"material": "HfO2 with Si on 3.12% of the cation sites and Ti on 3.12% of the cation sites, stress-free", "series": ["Fluorite oxides with 1 Si on cation sites and 1 Ti on cation sites, in a cell of 32 formula units, stress-free: the host changes", "HfO2 with 1 Si on cation sites and 1 X on cation sites, in a cell of 32 formula units, stress-free: the element X changes", "HfO2 with n Si on cation sites and n Ti on cation sites, in a cell of 32 formula units, stress-free: the number n changes"], "method": "Plane-wave PAW DFT in our DFT code, with static nuclei, in a neutral periodic cell of 32 formula units, Hf30SiTiO64. Structures were searched with the learned potential PET-MAD, which also proposed the steps, and relaxed on r²SCAN+rVV10's forces at the k-point (¼, ¼, ¼). Values in r²SCAN, PBEsol and LDA are each relaxed again in that functional, on its own lattice, and HSE06's are single points on the r²SCAN+rVV10 structures. Energies, gaps and charges are taken on four k-points that include Γ, after a search for lower electronic states, which also tries spin in the main method, and in the others if the gap is narrow. A gap is between the last filled and the first empty level there, a defect's included. The smooth cutoff is centred at 570 eV, or 510 eV in HSE06. The cell's edges are free and its angles held. The polar phase's long axis is a, its polar and spacer layers alternate along b, and its polar axis is c. Space groups are those of the pure oxides. The starting state was tested for a plateau by relaxing its atoms further, towards 0.001 eV/Å, and then its cell if they moved, and any fall of over 0.5 meV per formula unit was kept. The reversed states and any minimum on a route weren't tested so. The cations are in one fixed quasi-random arrangement. Coordinations are Hoppe's effective ones, with their weighted bond lengths. The dopants' and vacancies' sites aren't searched again in the reversed state, so it can differ in energy. Uniform reversal is a climbing elastic band on which the rows of anions along c are held in step, as is the ions' net shift along a and b. The atoms are otherwise free. A barrier is its top over the starting state. That top wasn't tested for a second unstable direction, so a lower way may lie beside it. The polarisation is half the charge that a reversal moves along c, by Berry phases. Those phases, and the images' and the reversed state's energies, are at (¼, ¼, ¼). The steepest slope is the field along c at which the band's own path would run downhill throughout. Nothing is relaxed in a field, so it only estimates the intrinsic coercive field. Real films switch by nuclei and moving walls, at lower fields. The free path holds no atoms, and its barrier depends on the cell's size. It was searched with PET-MAD, on which its way between the saddles rests. The other methods have only the saddle that is highest in the main one.", "known_errors": ["The checks against measurements give mean differences, for r²SCAN+rVV10 unless another method is named. Our marks were set beforehand. A value's is in brackets, and changes between compositions or stresses have to be within 50% of their size, with 80% going the right way.", "The polarisation by the tetragonal route, against spontaneous ones inferred from Y-doped HfO2 films: 12% off on 3 values (mark 20%). This met our marks.", "That polarisation, against √3 times the remanent one of (111) HfO2 films with Ce, Y or Zr: 2.1 times as large on 5 values (mark 20%); the changes are 46% off; 2 of 2 go the right way. This missed our marks. A remanent value counts only the part of a film that is polar and switches.", "The steepest slope of a uniform reversal's energy against its polarisation, on the route where it's least, against the coercive fields along c of (111) HfO2 films with Ce, Y or Zr: 7.7 times as large on 5 values (mark 50%). This missed our marks. Films switch by nuclei and moving walls.", "Barriers have no measured values. Other dopants weren't checked, nor the effects of vacancies or strain.", "VASP's r²SCAN+rVV10 differs by 4% on 22 barriers (of 74 meV per formula unit on average).", "In undoped crystals, on 24 barriers (of 106 meV per formula unit on average), the differences from the RPA are 5% for r²SCAN+rVV10, 7% for r²SCAN, 5% for PBEsol, 9% for LDA and 12% for HSE06.", "The free path is searched twice, the second time harder, and the lower sound one is kept. ", "Our DFT code warns that the Berry phases' mesh is coarse, but 2×2×4 k-points changed 15 polarisations by 0.3% at most.", "Another quasi-random arrangement of the dopants changed 48 uniform barriers by 11% on average, and 37 meV per formula unit at most."], "starting_state": {"r²SCAN+rVV10": {"a_b_c_A": [5.248, 4.996, 5.024], "volume_per_cation_site_A3": 32.94, "by_element": {"Si": {"coordination": 4.9, "bond_A": 1.787, "bader_charge_e": 3.29}, "Hf": {"coordination": 6.6, "bond_A": 2.122, "bader_charge_e": 2.73}, "Ti": {"coordination": 5.8, "bond_A": 1.997, "bader_charge_e": 2.36}, "O": {"coordination": 3.2, "bond_A": 2.098, "bader_charge_e": -1.37}}, "mean_anion_shifts_from_fluorite_A": {"tetragonal_along_a": 0.378, "polar_along_c": 0.252, "antipolar_along_c": 0.272}}, "gap_eV": {"r²SCAN+rVV10": 3.36, "HSE06": 4.65}}, "uniform_reversal": {"by the tetragonal structure": {"motion": "The threefold oxygens go back through their fluorite sites, and the same layers end polar.", "barrier_meV_per_formula_unit": {"r²SCAN+rVV10": 49.1, "r²SCAN": 45.7, "PBEsol": 49.8, "LDA": 53.6, "HSE06": 43.2}, "polarisation_uC_per_cm2": {"r²SCAN+rVV10": 49.5, "r²SCAN": 46.8, "PBEsol": 50.1, "LDA": 53.1}, "steepest_slope_as_a_field_there_and_back_MV_per_cm": {"r²SCAN+rVV10": [9.7, 13.8], "r²SCAN": [9.3, 12.3], "PBEsol": [10.2, 14.0], "LDA": [11.8, 15.8]}, "reversed_state's_energy_meV_per_formula_unit": {"r²SCAN+rVV10": 4.4, "r²SCAN": 7.2, "PBEsol": 5.5, "LDA": 4.2}, "r²SCAN+rVV10": {"tetragonal_minimum": "a distorted one, in which only 57% of the Hf and Zr that could have eight bonds keep them", "anions'_mean_travel_against_the_cations_A": 0.526, "effective_charge_of_an_anion_over_that_travel_e": -1.94, "images": {"charge_switched_uC_per_cm2": [0.0, 7.1, 14.2, 21.0, 26.4, 37.8, 46.3, 57.4, 66.6, 73.3, 86.3, 95.2, 99.0], "energy_meV_per_formula_unit": [0.0, 7.7, 19.1, 25.2, 26.8, 20.6, 15.1, 26.8, 44.2, 49.3, 33.9, 12.6, 4.4], "largest_force_left_eV_per_A": 0.03}}, "top": {"r²SCAN+rVV10": {"a_b_c_A": [5.238, 5.038, 5.032], "volume_per_cation_site_A3": 33.19, "by_element": {"Si": {"coordination": 4.0, "bond_A": 1.689, "bader_charge_e": 3.3}, "Hf": {"coordination": 6.2, "bond_A": 2.113, "bader_charge_e": 2.73}, "Ti": {"coordination": 4.5, "bond_A": 1.927, "bader_charge_e": 2.34}, "O": {"coordination": 3.0, "bond_A": 2.08, "bader_charge_e": -1.37}}, "mean_anion_shifts_from_fluorite_A": {"tetragonal_along_a": 0.349, "polar_along_c": -0.135, "antipolar_along_c": -0.117}}, "gap_eV": {"r²SCAN+rVV10": 3.62, "HSE06": 4.91}}}, "with the layers changing roles": {"motion": "The spacer layers turn polar as the polar ones turn into spacers. Halfway is the Pbcn structure, or the tetragonal one where the antipolar shift vanishes.", "barrier_meV_per_formula_unit": {"r²SCAN+rVV10": 51.1, "PBEsol": 51.3, "HSE06": 16.8}, "HSE06_along_the_band": {"about": "The r²SCAN+rVV10 top is image 3, where the start is 0. HSE06 was run on each inner image whose r²SCAN+rVV10 energy over the start is positive and exceeds 80% of HSE06's at that top, and its highest counts as its top. Its own path wasn't relaxed.", "energy_by_image_meV_per_formula_unit": {"1": 1.8, "2": 14.9, "3": 13.8, "4": 4.1, "5": -13.4, "6": -23.7, "7": -9.0, "8": 12.1, "9": 16.8, "10": 12.2}}, "polarisation_uC_per_cm2": {"r²SCAN+rVV10": 47.9, "r²SCAN": 44.8, "PBEsol": 48.6, "LDA": 52.1}, "steepest_slope_as_a_field_there_and_back_MV_per_cm": {"r²SCAN+rVV10": [11.5, 10.3], "r²SCAN": [13.6, 11.3], "PBEsol": [11.2, 10.2], "LDA": [16.1, 15.3]}, "reversed_state's_energy_meV_per_formula_unit": {"r²SCAN+rVV10": 0.2, "r²SCAN": 1.3, "PBEsol": -0.4, "LDA": -1.2}, "antipolar_shift_near_halfway_A": {"r²SCAN+rVV10": 0.39, "r²SCAN": 0.39, "PBEsol": 0.39, "LDA": 0.36}, "r²SCAN+rVV10": {"anions'_mean_travel_against_the_cations_A": 0.51, "effective_charge_of_an_anion_over_that_travel_e": -1.93, "images": {"charge_switched_uC_per_cm2": [0.0, 10.2, 33.0, 37.8, 43.3, 47.9, 52.6, 61.2, 67.9, 76.5, 86.5, 95.8], "energy_meV_per_formula_unit": [0.0, 11.6, 51.3, 48.6, 39.6, 34.9, 50.5, 46.1, 30.9, 10.4, 0.2], "largest_force_left_eV_per_A": 0.04}}, "top": {"r²SCAN+rVV10": {"a_b_c_A": [5.492, 4.956, 5.09], "volume_per_cation_site_A3": 34.63, "by_element": {"Si": {"coordination": 5.3, "bond_A": 1.806, "bader_charge_e": 3.31}, "Hf": {"coordination": 5.8, "bond_A": 2.084, "bader_charge_e": 2.74}, "Ti": {"coordination": 5.6, "bond_A": 1.96, "bader_charge_e": 2.38}, "O": {"coordination": 2.8, "bond_A": 2.063, "bader_charge_e": -1.37}}, "mean_anion_shifts_from_fluorite_A": {"tetragonal_along_a": 0.491, "polar_along_c": 0.084, "antipolar_along_c": 0.318}}, "gap_eV": {"r²SCAN+rVV10": 3.77, "HSE06": 5.08}}}, "across the cation planes": {"motion": "The threefold oxygens go on through a plane of cations, by the Pbcm structure. That moves charge the opposite way to the other two routes.", "barrier_meV_per_formula_unit": {"r²SCAN+rVV10": 174.6, "r²SCAN": 187.6, "PBEsol": 168.4, "LDA": 158.0, "HSE06": 204.0}, "polarisation_uC_per_cm2": {"r²SCAN+rVV10": 74.3, "r²SCAN": 76.5, "PBEsol": 73.8, "LDA": 72.6}, "steepest_slope_as_a_field_there_and_back_MV_per_cm": {"r²SCAN+rVV10": [18.8, 19.6], "r²SCAN": [20.4, 20.1], "PBEsol": [17.7, 20.2], "LDA": [20.4, 23.2]}, "reversed_state's_energy_meV_per_formula_unit": {"r²SCAN+rVV10": 0.2, "r²SCAN": 1.4, "PBEsol": -0.3, "LDA": -1.1}, "r²SCAN+rVV10": {"anions'_mean_travel_against_the_cations_A": 0.746, "effective_charge_of_an_anion_over_that_travel_e": -2.05, "images": {"charge_switched_uC_per_cm2": [0.0, 8.3, 20.4, 36.4, 54.1, 73.9, 94.2, 112.4, 127.3, 140.1, 148.6], "energy_meV_per_formula_unit": [0.0, 9.1, 44.9, 106.0, 155.2, 174.6, 154.6, 108.0, 55.7, 10.7, 0.2], "largest_force_left_eV_per_A": 0.05}}, "top": {"r²SCAN+rVV10": {"a_b_c_A": [5.248, 4.933, 4.97], "volume_per_cation_site_A3": 32.17, "by_element": {"Si": {"coordination": 3.9, "bond_A": 1.691, "bader_charge_e": 3.26}, "Hf": {"coordination": 6.2, "bond_A": 2.115, "bader_charge_e": 2.72}, "Ti": {"coordination": 5.6, "bond_A": 1.982, "bader_charge_e": 2.34}, "O": {"coordination": 3.0, "bond_A": 2.074, "bader_charge_e": -1.36}}, "mean_anion_shifts_from_fluorite_A": {"tetragonal_along_a": 0.369, "polar_along_c": 0.615, "antipolar_along_c": 0.616}}, "gap_eV": {"r²SCAN+rVV10": 3.39, "HSE06": 4.61}}}}, "easiest_uniform_route": {"r²SCAN+rVV10": "by the tetragonal structure or with the layers changing roles (within 2 meV)", "PBEsol": "by the tetragonal structure or with the layers changing roles (within 2 meV)", "LDA": "by the tetragonal structure", "HSE06": "with the layers changing roles"}, "lowest_free_path_found": {"search": "PET-MAD relaxed 14 paths, towards 3 reversed states. The one that was kept, by its r²SCAN+rVV10 top, began as the route by the tetragonal structure, taken as a moving front. It has 3 high summits in PET-MAD, of which r²SCAN+rVV10 refined 1.", "barrier_meV_per_formula_unit": {"r²SCAN+rVV10": 33.4, "r²SCAN": 30.1, "PBEsol": 35.0, "LDA": 38.4}, "r²SCAN+rVV10": {"barrier_eV_per_cell": 1.07, "barrier_over_the_lowest_uniform_one": 0.68, "rows_of_oxygen_at_the_top": {"under a fifth of the way": 0, "on their way": 7, "over four fifths of the way": 1}}, "top": {"r²SCAN+rVV10": {"a_b_c_A": [5.23, 5.033, 5.041], "volume_per_cation_site_A3": 33.18, "by_element": {"Si": {"coordination": 4.0, "bond_A": 1.673, "bader_charge_e": 3.31}, "Hf": {"coordination": 6.3, "bond_A": 2.115, "bader_charge_e": 2.73}, "Ti": {"coordination": 4.9, "bond_A": 1.941, "bader_charge_e": 2.34}, "O": {"coordination": 3.0, "bond_A": 2.081, "bader_charge_e": -1.37}}, "mean_anion_shifts_from_fluorite_A": {"tetragonal_along_a": 0.342, "polar_along_c": -0.102, "antipolar_along_c": -0.103}}, "gap_eV": {"r²SCAN+rVV10": 3.75, "HSE06": 5.05}}}, "changes": {"from": "HfO2, stress-free", "the barrier to uniform reversal by the tetragonal structure, in meV per formula unit": {"r²SCAN+rVV10": -36.5, "r²SCAN": -38.9, "PBEsol": -30.0, "LDA": -25.3, "HSE06": -37.0, "methods_agree_on_the_sign": "yes"}, "the barrier to uniform reversal with the layers changing roles, in meV per formula unit": {"HSE06": -35.2, "methods_agree_on_the_sign": "yes"}, "the barrier to uniform reversal across the cation planes, in meV per formula unit": {"r²SCAN+rVV10": 6.9, "r²SCAN": 5.6, "PBEsol": -2.1, "LDA": -8.2, "HSE06": 3.9, "methods_agree_on_the_sign": "no"}, "the barrier on the lowest free path found, in meV per formula unit": {"methods_agree_on_the_sign": "yes", "note": "The two paths lead to different reversed states, by different routes, which the methods can rank differently."}, "the polarisation that reverses by the tetragonal structure, in μC/cm²": {"r²SCAN+rVV10": -4.4, "r²SCAN": -5.4, "PBEsol": -4.3, "LDA": -3.8, "methods_agree_on_the_sign": "yes"}, "the polarisation that reverses across the cation planes, in μC/cm²": {"r²SCAN+rVV10": 6.1, "r²SCAN": 7.2, "PBEsol": 6.1, "LDA": 5.2, "methods_agree_on_the_sign": "yes"}}, "r²SCAN+rVV10_structure_at_the_top_by_the_tetragonal_structure": {"cell_A": [[10.476, 0.0, 0.0], [0.0, 10.076, 0.0], [0.0, 0.0, 10.063]], "fractional_positions": {"Si": "0.9984 0.9905 0.0111", "Hf": "0.9881 0.0080 0.5234; 0.0046 0.2327 0.2573; 0.0064 0.2339 0.7849; 0.9951 0.4924 0.0189; 0.9938 0.4992 0.5196; 0.0042 0.7524 0.2608; 0.0098 0.7463 0.7739; 0.2646 0.0134 0.2804; 0.2601 0.0036 0.7815; 0.2565 0.2628 0.0390; 0.2372 0.2482 0.5327; 0.2489 0.5009 0.7801; 0.2469 0.7519 0.0234; 0.2335 0.7477 0.5186; 0.4907 0.0048 0.0311; 0.4884 0.0041 0.5335; 0.5172 0.2503 0.2867; 0.5013 0.2533 0.7779; 0.4902 0.5130 0.0312; 0.4888 0.5043 0.5260; 0.5127 0.7466 0.2812; 0.5036 0.7427 0.7750; 0.7602 0.9878 0.2696; 0.7540 0.0055 0.7790; 0.7283 0.2487 0.0176; 0.7393 0.2391 0.5260; 0.7690 0.4971 0.2726; 0.7615 0.5054 0.7684; 0.7399 0.7398 0.0240; 0.7434 0.7417 0.5289", "Ti": "0.2489 0.5094 0.2863", "O": "0.1642 0.1387 0.1620; 0.1039 0.1259 0.4018; 0.1396 0.1144 0.6565; 0.0889 0.0896 0.9132; 0.0909 0.3644 0.1277; 0.1710 0.3802 0.3865; 0.0794 0.3556 0.6302; 0.1578 0.3486 0.8796; 0.1565 0.6305 0.1594; 0.0976 0.6269 0.4004; 0.1426 0.6153 0.6512; 0.1037 0.6118 0.9024; 0.0764 0.8721 0.0924; 0.1654 0.8608 0.3552; 0.0756 0.8525 0.6083; 0.1726 0.8412 0.8504; 0.4069 0.1461 0.1572; 0.3558 0.1376 0.4128; 0.3900 0.1337 0.6616; 0.3454 0.1318 0.9124; 0.3304 0.4211 0.1417; 0.4154 0.3911 0.3816; 0.3354 0.3888 0.6393; 0.4032 0.3841 0.8970; 0.4080 0.6678 0.1287; 0.3472 0.6331 0.3839; 0.3901 0.6423 0.6373; 0.3522 0.6318 0.8906; 0.3265 0.9117 0.1167; 0.4167 0.8933 0.3752; 0.3260 0.8985 0.6182; 0.4149 0.8909 0.8771; 0.6579 0.1196 0.1527; 0.6040 0.1151 0.4071; 0.6400 0.1171 0.6558; 0.5942 0.1235 0.9028; 0.5817 0.3619 0.1251; 0.6723 0.3564 0.3724; 0.5796 0.3558 0.6207; 0.6574 0.3677 0.8700; 0.6480 0.6121 0.1488; 0.6039 0.6130 0.4004; 0.6403 0.6164 0.6492; 0.6028 0.6189 0.8976; 0.5912 0.8717 0.1426; 0.6652 0.8599 0.3878; 0.5838 0.8622 0.6364; 0.6626 0.8685 0.8904; 0.9248 0.0857 0.1286; 0.8528 0.1369 0.3872; 0.8902 0.1394 0.6459; 0.8435 0.1505 0.8895; 0.8440 0.3636 0.1272; 0.9265 0.3935 0.3626; 0.8261 0.4004 0.6084; 0.9129 0.3976 0.8630; 0.9016 0.6122 0.1434; 0.8518 0.6396 0.3902; 0.8951 0.6359 0.6425; 0.8544 0.6455 0.8888; 0.8379 0.8511 0.1472; 0.9194 0.8972 0.3725; 0.8327 0.8941 0.6289; 0.9206 0.9072 0.8890"}}, "run_times": ["tighter r²SCAN+rVV10 relaxations of the phases in our DFT code, 15 runs (96 atoms): 67 to 294 s each on 8 vCPUs (AMD EPYC 9755).", "one route's r²SCAN+rVV10 relaxations and elastic bands in our DFT code, with starts and steps from PET-MAD, 4 runs (96 atoms): 874 to 1,353 s each on 8 vCPUs (AMD EPYC 9755).", "a search for paths with PET-MAD, and its r²SCAN+rVV10 saddles in our DFT code, 2 runs (96 atoms): 1,047 to 1,534 s each on 16 vCPUs (AMD EPYC 9755, Intel Xeon 6975P-C).", "r²SCAN+rVV10 single points in our DFT code, with a search for lower electronic states and Bader charges (96 atoms): 2,287 s on 8 vCPUs (AMD EPYC 9755).", "the phases, bands and saddle relaxed again in r²SCAN, in our DFT code, with steps from PET-MAD (96 atoms): 3,071 s on 8 vCPUs (AMD EPYC 9755).", "tighter r²SCAN relaxations of the phases in our DFT code (96 atoms): 611 s on 8 vCPUs (AMD EPYC 9755).", "r²SCAN single points in our DFT code, with a search for lower electronic states (96 atoms): 1,861 s on 8 vCPUs (AMD EPYC 9755).", "the phases, bands and saddle relaxed again in PBEsol, in our DFT code, with steps from PET-MAD (96 atoms): 2,318 s on 8 vCPUs (AMD EPYC 9755).", "tighter PBEsol relaxations of the phases in our DFT code (96 atoms): 283 s on 8 vCPUs (AMD EPYC 9755).", "PBEsol single points in our DFT code, with a search for lower electronic states (96 atoms): 300 s on 8 vCPUs (AMD EPYC 9755).", "the phases, bands and saddle relaxed again in LDA, in our DFT code, with steps from PET-MAD (96 atoms): 2,991 s on 8 vCPUs (AMD EPYC 9755).", "tighter LDA relaxations of the phases in our DFT code (96 atoms): 334 s on 8 vCPUs (AMD EPYC 9755).", "LDA single points in our DFT code, with a search for lower electronic states (96 atoms): 414 s on 8 vCPUs (AMD EPYC 9755).", "HSE06 single points in our DFT code, with a search for lower electronic states, 2 runs (96 atoms): 81 to 110 s each on one H100.", "r²SCAN+rVV10 single points in our DFT code, with a search for lower electronic states and Berry phases (96 atoms): 2,996 s on 8 vCPUs (AMD EPYC 9755).", "r²SCAN single points in our DFT code, with a search for lower electronic states and Berry phases (96 atoms): 3,647 s on 8 vCPUs (AMD EPYC 9755).", "PBEsol single points in our DFT code, with a search for lower electronic states and Berry phases (96 atoms): 863 s on 8 vCPUs (AMD EPYC 9755).", "LDA single points in our DFT code, with a search for lower electronic states and Berry phases (96 atoms): 908 s on 8 vCPUs (AMD EPYC 9755).", "r²SCAN+rVV10 single points in our DFT code, with a search for lower electronic states, 2 runs (96 atoms): 346 to 694 s each on 8 vCPUs (AMD EPYC 9755, Intel Xeon Platinum 8488C)."]}